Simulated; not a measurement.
{"conductor": "Mo (bcc)", "boundary": "Σ5 (001) twist boundary", "disorientation_deg": 36.9, "guest": "Zn", "series": ["The resistance that guests add to the Σ5 (001) twist boundary of Mo (bcc)", "The resistance that Zn adds to conductors' grain boundaries"], "method": "Landauer transmission at zero bias between two semi-infinite perfect crystals, from plane-wave PAW DFT in our DFT code, in r²SCAN, PBEsol and LAK (the meta-GGA of Lebeda, Aschebrock and Kümmel), all on one structure. The junction's potential comes from a slab of 166 atoms, with about 15 Å or more of each crystal, k-points that span 38 Å or more, a Gaussian smearing of 0.1 eV and no search for lower electronic states. Each crystal's potential comes from a bulk run of its own. The plane waves fade out smoothly around 450 eV in r²SCAN, 300 eV in PBEsol and 570 eV in LAK. The conductance per area, G, is averaged over the electrons' energies at 300 K, with the atoms at rest, and is summed over 591 inequivalent k-points in r²SCAN, which the program refined. With G₁ and G₂ the perfect crystals' ballistic conductances, the specific resistance is 1/G − (1/G₁ + 1/G₂)/2, a formula that takes the arriving electrons' directions to be randomised. 1 fΩ m² is 10⁻¹⁵ Ω m². Those sizes and methods are of the cell with 2.01 guests per nm². The clean boundary has the same cutoffs, in its own repeat.", "structure_found_by": "The clean boundary is flat, ordered and at 0 K. 1,030 trials on interatomic potentials, ranked by the learned potential PET-MAD, proposed its forms. r²SCAN relaxed the best in a periodic bicrystal, whose boundaries are about 13 Å apart, and this is the lowest that ended soundly, or the simplest that ties with it. It was then set between two perfect crystals at r²SCAN's lattice, which were held at the offset of that bicrystal's grains, and r²SCAN relaxed the 21 Å between them again, in a slab with about 7 Å or more of each. At 1.01 guests per nm², a learned potential proposed the guest's sites, r²SCAN relaxed 7 of them, and the lowest sound one was taken. Each denser cell starts from that site in a smaller repeat, with no new search, so it needn't be the lowest form at its coverage, and whether it would form wasn't calculated. Every cell was relaxed as a bicrystal with guests at one of its two boundaries, whose grains could part and slide, and then between perfect crystals as the clean one was. The guests are an ordered array, and not a random one. The dilute guest had no moment over 0.1 μB, so no cell has spin.", "tests": "On 15 ordered grain boundaries in 11 conductors, 25 Å of each crystal in the slab changed the resistance by at most 0.5%. Relaxing a region about 10 Å thicker around each of those boundaries changed its resistance by at most 2%. As a second code, SIESTA with TBtrans repeated 200 of our smaller ordered boundaries in PBEsol, on the same structures and by the same formula. Of those, 95 had a guest, and 183 were drawn at random. It gave no result on 2 more. Our DFT code's whole resistance differed from SIESTA's by a median 1.3%, and by at most 20%. In seven null tests, in which the guest was the host's own atom in a shaken supercell, the resistance came within 1.5% of the clean boundary's, and our margin for a real change is twice that. Without the refined run, what the guests add in the main method moved by a median 0.2% of the clean boundary's resistance, and by at most 3%, in 51 cells of 19 cases. A null test at copper's coherent twin was then 3.6% off, so without that run the margin is 7% at a boundary that reflects under a tenth.", "lab_check": "We found no usable measurement of what a known amount of an impurity adds to a boundary's resistance. On elemental metals' clean boundaries this method missed its lab check, as in earlier studies, since real polycrystals resisted up to several times as much.", "the_dilute_site": {"about": "In r²SCAN, PBEsol and RPBE, on r²SCAN's structures, scaled to each method's lattice, at a fixed length and at 0 K. A negative energy favours the boundary over the guest's lowest site in the bulk. In 20 tests, twice the area moved such an energy by about 0.04 eV on average (3 to 6% of the mean size), and by 0.2 eV at most. The lab check above isn't of these energies.", "sort": "in place of Mo", "distance_from_the_boundary's_plane_A": 0.45, "segregation_energy_eV": {"r²SCAN": -0.56, "PBEsol": -0.48, "RPBE": -0.45}}, "by_coverage": [{"guests_per_nm2": 1.01, "guests'_spacing_along_their_rows_and_between_those_A": [10.0, 9.9], "doubts": ["Some of these results are doubtful; see the notes after them."], "results": {"r²SCAN": {"specific_resistance_fOhm_m2": 1.14, "conductance_per_fOhm_m2": 0.5126, "perfect_crystal's_ballistic_conductance_per_fOhm_m2": 1.24, "percent_of_channels_reflected": 58.5, "percent_that_must_reflect_for_want_of_a_channel_at_the_same_wavevector_of_this_cell": 4.0, "program's_estimate_of_the_k_sum's_error_in_the_conductance_percent": 0.6}, "PBEsol": {"specific_resistance_fOhm_m2": 1.08, "conductance_per_fOhm_m2": 0.5352, "perfect_crystal's_ballistic_conductance_per_fOhm_m2": 1.27, "percent_of_channels_reflected": 57.9, "percent_that_must_reflect_for_want_of_a_channel_at_the_same_wavevector_of_this_cell": 4.0, "program's_estimate_of_the_k_sum's_error_in_the_conductance_percent": 0.6}, "LAK": {"specific_resistance_fOhm_m2": 1.22, "conductance_per_fOhm_m2": 0.4853, "perfect_crystal's_ballistic_conductance_per_fOhm_m2": 1.2, "percent_of_channels_reflected": 59.4, "percent_that_must_reflect_for_want_of_a_channel_at_the_same_wavevector_of_this_cell": 3.0, "program's_estimate_of_the_k_sum's_error_in_the_conductance_percent": 0.8}}, "clean_boundary's_specific_resistance_fOhm_m2": {"r²SCAN": 1.12, "PBEsol": 1.07, "LAK": 1.19}, "added_resistance_fOhm_m2": {"r²SCAN": 0.03, "PBEsol": 0.01, "LAK": 0.04}, "added_as_percent_of_the_clean": {"r²SCAN": 2, "PBEsol": 1, "LAK": 3}, "agreement": "The change is within our margin of 3% in every method.", "in_r²SCAN": {"guest's_neighbours_within_1.25_times_its_shortest_bonds_A": {"Mo": [2.56, 2.57, 2.66, 2.66, 2.68, 2.78, 2.84, 2.86, 2.89, 2.93]}, "widening_over_the_clean_boundary_A": -0.01, "grains'_slide_from_the_start_A": 0.01, "largest_change_in_a_distance_under_3.5_A_from_the_start_A": 0.02, "guest's_Bader_charge_e": -0.34}, "notes_on_the_results": {"doubts": ["In r²SCAN and PBEsol and LAK this cell or the clean one lacks the second, refined self-consistent run, so their difference is less sure.", "In the transmission's longer slab r²SCAN leaves a force of 0.11 eV/Å on a relaxed atom."]}}, {"guests_per_nm2": 2.01, "guests'_spacing_along_their_rows_and_between_those_A": [7.0, 7.1], "doubts": ["Some of these results are doubtful; see the notes after them."], "results": {"r²SCAN": {"specific_resistance_fOhm_m2": 1.18, "conductance_per_fOhm_m2": 0.5023, "perfect_crystal's_ballistic_conductance_per_fOhm_m2": 1.23, "percent_of_channels_reflected": 59.3, "percent_that_must_reflect_for_want_of_a_channel_at_the_same_wavevector_of_this_cell": 7.0, "program's_estimate_of_the_k_sum's_error_in_the_conductance_percent": 0.8}, "PBEsol": {"specific_resistance_fOhm_m2": 1.11, "conductance_per_fOhm_m2": 0.5277, "perfect_crystal's_ballistic_conductance_per_fOhm_m2": 1.27, "percent_of_channels_reflected": 58.6, "percent_that_must_reflect_for_want_of_a_channel_at_the_same_wavevector_of_this_cell": 7.0, "program's_estimate_of_the_k_sum's_error_in_the_conductance_percent": 0.7}, "LAK": {"specific_resistance_fOhm_m2": 1.27, "conductance_per_fOhm_m2": 0.4741, "perfect_crystal's_ballistic_conductance_per_fOhm_m2": 1.2, "percent_of_channels_reflected": 60.3, "percent_that_must_reflect_for_want_of_a_channel_at_the_same_wavevector_of_this_cell": 6.0, "program's_estimate_of_the_k_sum's_error_in_the_conductance_percent": 0.7}}, "clean_boundary's_specific_resistance_fOhm_m2": {"r²SCAN": 1.12, "PBEsol": 1.07, "LAK": 1.19}, "added_resistance_fOhm_m2": {"r²SCAN": 0.06, "PBEsol": 0.04, "LAK": 0.08}, "added_as_percent_of_the_clean": {"r²SCAN": 6, "PBEsol": 4, "LAK": 7}, "agreement": "All 3 methods with a value have it raise the resistance, by 4% to 7%.", "in_r²SCAN": {"guest's_neighbours_within_1.25_times_its_shortest_bonds_A": {"Mo": [2.56, 2.57, 2.65, 2.67, 2.68, 2.79, 2.83, 2.87, 2.91, 2.93]}, "widening_over_the_clean_boundary_A": -0.03, "grains'_slide_from_the_start_A": 0.04, "largest_change_in_a_distance_under_3.5_A_from_the_start_A": 0.17, "guest's_Bader_charge_e": -0.34}, "notes_on_the_results": {"doubts": ["In r²SCAN and PBEsol and LAK this cell or the clean one lacks the second, refined self-consistent run, so their difference is less sure.", "In the transmission's longer slab r²SCAN leaves a force of 0.12 eV/Å on a relaxed atom."]}}], "the_boundary": {"about": "In r²SCAN, for the clean boundary in the periodic bicrystal. A bond joins atoms within 3.8 Å. An atom is disturbed if its neighbours lie, as a root mean square, over a tenth of the shortest bond from their places in either grain.", "lattice_constants_A": [3.151, 3.151, 3.151], "energy_J_m2": 2.285, "excess_volume_A3_per_A2": 0.18, "repeat's_area_A2": 49.6, "the_boundary's_plane_is": "no mirror or glide plane", "disturbed_atoms_per_nm2": 36.3, "net_bonds_missing_per_nm2": 8.1, "shortest_distances_A": {"bicrystal": {"Mo–Mo": 2.51}, "bulk": {"Mo–Mo": 2.73}}}, "structure_at_2.01_guests_per_nm2": {"guest's_place_among_the_atoms_between_counted_from_0": 30, "repeat_in_the_plane_A": [[4.9818, -4.9818, 0.0], [4.9818, 4.9818, 0.0]], "lower_crystal": {"fills_the_heights_below_A": 2.612, "vectors_A": [[2.9891, -0.9964, 0.0], [0.9964, 2.9891, 0.0], [-1.9927, -0.9964, 1.5754]], "atoms_A": [["Mo", 1.493, -0.502, 6.55]]}, "atoms_between_A": [["Mo", 5.478, 1.491, 3.405], ["Mo", 1.494, -0.503, 3.405], ["Mo", 2.489, 2.487, 3.408], ["Mo", 8.467, 0.496, 3.405], ["Mo", 4.483, -1.498, 3.403], ["Mo", 3.485, 0.493, 4.966], ["Mo", 4.483, 3.483, 4.971], ["Mo", 5.478, -3.491, 4.965], ["Mo", 6.476, -0.503, 4.971], ["Mo", 2.492, -2.498, 4.965], ["Mo", 1.491, -0.5, 6.553], ["Mo", 4.487, -1.498, 6.548], ["Mo", 2.49, 2.492, 6.564], ["Mo", 5.48, 1.493, 6.559], ["Mo", 8.468, 0.492, 6.564], ["Mo", 5.483, -3.49, 8.107], ["Mo", 3.481, 0.492, 8.11], ["Mo", 2.492, -2.499, 8.107], ["Mo", 6.481, -0.498, 8.14], ["Mo", 4.488, 3.477, 8.142], ["Mo", 1.476, -0.502, 9.688], ["Mo", 4.517, -1.502, 9.681], ["Mo", 5.472, 1.485, 9.693], ["Mo", 7.481, -2.464, 9.7], ["Mo", 8.465, 0.449, 9.721], ["Mo", 5.503, -3.458, 11.173], ["Mo", 3.38, 0.427, 11.175], ["Mo", 2.616, -2.427, 11.177], ["Mo", 4.622, 3.343, 11.344], ["Mo", 6.345, -0.323, 11.353], ["Zn", 8.575, 0.337, 12.632], ["Mo", 7.422, -2.2, 12.711], ["Mo", 1.421, -0.089, 13.057], ["Mo", 4.511, -1.903, 13.07], ["Mo", 4.225, 0.969, 13.458], ["Mo", 6.723, 2.067, 13.456], ["Mo", 6.085, -0.116, 14.81], ["Mo", 4.847, 3.145, 14.823], ["Mo", 1.927, 1.915, 14.986], ["Mo", 2.965, -0.969, 15.004], ["Mo", 3.997, -3.881, 15.04], ["Mo", 4.01, 1.025, 16.462], ["Mo", 4.948, -1.962, 16.463], ["Mo", 6.929, 2.011, 16.472], ["Mo", 0.973, 0.013, 16.465], ["Mo", 7.946, -0.977, 16.466], ["Mo", 4.957, 3.022, 18.024], ["Mo", 5.974, 0.025, 18.027], ["Mo", 6.955, -2.967, 18.056], ["Mo", 2.971, -0.969, 18.059], ["Mo", 3.967, -3.954, 18.069], ["Mo", 6.955, 2.018, 19.611], ["Mo", 4.965, -1.962, 19.609], ["Mo", 7.955, -0.968, 19.611], ["Mo", 3.972, 1.028, 19.609], ["Mo", 0.98, 0.026, 19.612], ["Mo", 5.962, 0.027, 21.195], ["Mo", 4.966, 3.017, 21.194], ["Mo", 3.969, -3.956, 21.203], ["Mo", 2.973, -0.969, 21.2], ["Mo", 6.96, -2.964, 21.199], ["Mo", 4.966, -1.966, 22.76], ["Mo", 3.97, 1.024, 22.76], ["Mo", 7.956, -0.971, 22.762], ["Mo", 6.959, 2.017, 22.76], ["Mo", 0.983, 0.025, 22.762]], "upper_crystal": {"fills_the_heights_above_A": 23.555, "vectors_A": [[2.9891, 0.9964, 0.0], [-0.9964, 2.9891, 0.0], [-0.9964, -1.9927, 1.5754]], "atoms_A": [["Mo", 6.96, 2.02, 19.616]]}}, "run_times": ["r²SCAN relaxation between two leads, in our DFT code (106 atoms): 16 s on one H200.", "r²SCAN relaxation of a bicrystal and its third vector, in our DFT code, 4 runs (82 to 164 atoms): 91 to 256 s each on 32 vCPUs (AMD EPYC, AMD EPYC 9755, Intel Xeon).", "r²SCAN relaxation between two leads, in our DFT code, 2 runs (106 to 212 atoms): 313 to 677 s each on 32 vCPUs (AMD EPYC).", "r²SCAN transmission in our DFT code, 2 runs (166 to 332 atoms): 188 to 679 s each on one H100.", "PBEsol transmission in our DFT code, 2 runs (166 to 332 atoms): 205 to 573 s each on one H100.", "LAK transmission in our DFT code, 3 runs (166 to 332 atoms): 234 to 794 s each on one H100.", "r²SCAN transmission in our DFT code (166 atoms): 4,591 s on 32 vCPUs (AMD EPYC 9755).", "PBEsol transmission in our DFT code (166 atoms): 4,577 s on 32 vCPUs (AMD EPYC 9755)."]}